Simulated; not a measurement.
{"formula": "WP4O12", "space_group": "C2/m", "property": "refractive index and optical absorption", "method": {"name": "r²SCAN+U by independent particles, moved to HSE06's gap, without excitons, local fields, phonons or spin–orbit coupling", "program": "dft", "known_error": "We have no test on magnets, and in our tests on 54 other crystals with direct gaps over 1.2 eV, it missed the refractive index measured below the gap by 3% on average."}, "notes": ["In a magnet one shift for all transitions is crude, and those within an ion's own shell, which colour many such crystals, are missing. If p, d or f levels of W form a band edge, spin–orbit coupling mixes them, which can brighten a weak or forbidden transition, though not one that parity forbids, and can shrink the spread between polarisations.", "Spin–orbit coupling, which is left out, may change the gap and this spectrum.", "The onsets share the error of HSE06's gap. In our one test on a magnet of a 4d or 5d metal HSE06's gap was about 2 eV wider than the measured one, and in 44 magnetic insulators of 3d metals it missed by 0.7 eV on average.", "The remaining notes are on the crystal's structure and ground state.", "The gap in r²SCAN+U may be too narrow, but a U on Mo or W can also open a gap in a crystal that is really a metal.", "The magnetic orders were compared without spin–orbit coupling, which is strong on W, and can change which is lowest.", "r²SCAN+U can choose the wrong magnetic order, or give one to a crystal that really has none."], "caution": "Some of these results are doubtful; see the notes after them.", "structure": {"cell": {"a": 17.366, "b": 12.775, "c": 5.313, "beta": 104.69}, "sites": [["W", "4e", 0.25, 0.25, 0], ["P", "8j", 0.0801, 0.2268, 0.165], ["P", "8j", 0.1921, 0.3819, 0.4607], ["O", "4g", 0, 0.2805, 0], ["O", "4i", 0.3305, 0, 0.6098], ["O", "8j", 0.0714, 0.1331, 0.3071], ["O", "8j", 0.1096, 0.3279, 0.3587], ["O", "8j", 0.136, 0.2273, -0.018], ["O", "8j", 0.2189, 0.3742, 0.7535], ["O", "8j", 0.2514, 0.3455, 0.3189]], "relaxed_in": "r²SCAN+U (U = 3 eV on W)", "starting_structure": "a calculated one from the Materials Project"}, "values": {"refractive_index_at_long_wavelengths": 1.59, "electronic_permittivity": 2.54, "refractive_index_at_589_nm": 1.63, "refractive_index_at_589_nm_by_polarisation": {"along b": 1.59, "at 36° from c": 1.59, "at 22° from a": 1.72}, "birefringence_at_long_wavelengths": 0.089, "birefringence_at_589_nm": 0.131, "abbe_number": null, "onset_of_direct_absorption_at_1_per_μm_eV": 3.06, "onset_above_band_gap_eV": 0.9, "onset_of_direct_absorption_at_10_per_μm_eV": 3.15, "direct_absorption_at_589_nm_per_μm": 0, "efficiency_of_an_ideal_solar_cell_0.5_μm_thick_by_direct_absorption_percent": 2.4}, "ground_state": {"method": "r²SCAN+U", "program": "dft", "energy_above_hull_meV_per_atom": 46, "magnetic_order": "antiferromagnetic"}, "notes_on_the_results": {"notes": ["Every transition is moved down by 0.21 eV, which makes the least direct gap 2.17 eV, as in HSE06. That is also its band gap, to within 0.02 eV.", "The transition across r²SCAN+U's least direct gap is forbidden or nearly so: its Kane energy 2|p|²/m is under 0.01 eV. No transition at that point up to 3.0 eV higher has a mean Kane energy of 1 eV.", "Direct absorption that is under 1 per μm, but can still matter in a thick piece, begins at the least direct gap of 2.17 eV.", "Some polarisation reaches 1 per μm at 3.04 eV, and at 3.19 eV all of them do, a spread of 0.14 eV. The first polarisation lies at 16° from a and the last at 31° from c, 90° apart.", "Up to 9 eV, the mean ε₂, smoothed by 0.1 eV, has 5 peaks, of which the lowest in energy and the most prominent are 0.83 at 3.2 eV, 0.56 at 4.2 eV, 0.67 at 5.1 eV and 0.97 at 6.9 eV.", "The mean index rises by 0.0400 from 656 to 486 nm, for an Abbe number of 15.8, which doesn't count, since the crystal absorbs at or near those wavelengths.", "Sunlight (AM1.5G) offers 11.3 mA/cm² above the band gap of 2.16 eV, of which a film 500 nm thick on a mirror, with no reflection at its front, absorbs 1.5. With only the radiative loss of a perfect absorber with that gap, a film's efficiency would be 2.4%.", "HSE06 can hold up moments and open a false gap in a compound of a 4d or 5d metal that is really a metal, as many ruthenates and molybdates are.", "The remaining notes are on the crystal's structure and ground state.", "The crystal's relaxation moved far from the starting structure.", "Another structure of this formula, one from the Materials Project in space group C2/c, lies 36 meV per atom below the crystal."]}, "run_times": {"this_property": ["HSE06 single point with band energies, 2 runs (68 atoms, 4 k-points, bands at 5 k-points, spin-polarised): 89 to 92 s each on 32 vCPUs (AMD EPYC).", "PBEsol+U single point, 2 runs (68 atoms, 4 k-points, spin-polarised): 24 to 25 s each on 4 vCPUs (AMD EPYC).", "PBEsol+U search for the lowest filling of the orbitals (68 atoms, 4 k-points, spin-polarised, light settings): 2.6 min on 16 vCPUs (AMD EPYC).", "r²SCAN+U single point with independent-particle optics (68 atoms, 45 k-points, 461 bands, k·p interpolation between the k-points, spin-polarised): 4.6 min on 16 vCPUs (AMD EPYC).", "r²SCAN+U single point with independent-particle optics (68 atoms, 45 k-points, 1 k-point for the optics, 121 empty bands, spin-polarised): 2.7 min on 16 vCPUs (AMD EPYC).", "Together these used 4.3 vCPU-hours."]}}